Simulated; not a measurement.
{"material": "amorphous Ge₄₅Se₅₅", "family": "infrared chalcogenide glasses", "design": {"base": "Ge", "second": "Se", "second_percent": 55, "third": null, "third_percent": 0, "fourth": null, "fourth_percent": 0}, "nominal_atomic_percent": {"Ge": 45.0, "Se": 55.0}, "method": "One cell of this glass, which learned potentials quenched from the melt and DFT then relaxed. One cell's values scatter about the glass's. The melts were cooled under a load, which was chosen to bring six trial glasses near their measured densities. So fast a quench leaves more disorder than a real glass has, and the composition may really crystallise or unmix. VASP then calculated the cells in r²SCAN+rVV10 at one k-point, without spin. A cell counts as relaxed if no force is over 0.15 eV/Å. A learned potential proposes how the ions follow a strain or a field, and directions in which it slides are pinned. That can leave one cell's modulus a fifth too high. The moduli are Voigt's averages, an upper bound. Neighbours are counted within 0.4 Å of the sum of their covalent radii but not across four-membered rings, and their means are over the atoms. The mean bond length averages each kind of bond's median. The formation energy is from the elements' crystals and molecules, whose runs had their own cutoff and k-meshes, with no correction. The electrons' responses are plain r²SCAN's. The spectrum is of independent electrons on a finer mesh, with the empty bands raised by HSE06's shift. Tauc's line is fitted where α is 100,000 to 400,000 per cm. The index is at 1550 nm, from that spectrum alone. The index leaves out the defects' absorption, below the Tauc gap or under 0.25 eV in r²SCAN. A nearly gapless cell's index can be a fifth from the others'.", "check_against_measurements": {"summary": "Against measurements on chalcogenide films and glasses, this method's mean error, and its root-mean-square error in a change, were: density 3% low and 4% (32 cases, and 1 with no value); Young's modulus 14% low and 20% (32 cases); index 7% high and 11% (18 cases); dielectric constant κ 4% high and 24% (8 cases, and 2 with no value); Tauc gap 22% low and 29% (27 cases). Over amorphous materials of all sorts, they were 1% high and 2% for 50 bond lengths, and 1% high and 13% for 53 coordination numbers. Between like materials the Tauc gap did no better than predicting no change. There were too few cases to judge dielectric constant κ. No formation energy or thermal conductivity was compared.", "properties": {"density": {"bar": "met", "least_change_taken_as_resolved": "10%"}, "Young's modulus": {"bar": "missed, with an error in a change of 20%, against a bar of 13% and 44% for predicting no change", "least_change_taken_as_resolved": "22%"}, "refractive index": {"bar": "missed, with an error in a change of 11%, against a bar of 3.5% and 22% for predicting no change", "least_change_taken_as_resolved": "13%"}, "mean bond length": {"bar": "missed, with an error in a change of 2.7% among films, against a bar of 2% and 22% for predicting no change", "least_change_taken_as_resolved": "4%"}, "mean coordination number": {"bar": "missed, with an error in a change of 13% (15% among films), against a bar of 10% and 69% for predicting no change", "least_change_taken_as_resolved": "17%"}}, "failed": {"Tauc gap, between like materials": "an error in a change of 29%, against a bar of 9% and 24% for predicting no change"}}, "atoms_in_the_cell": {"Ge": 45, "Se": 55}, "density_g_per_cm3": 4.557, "youngs_modulus_gpa": 19.734, "mean_coordination": 2.9, "mean_bond_length_angstrom": 2.476, "formation_energy_ev_per_atom": -0.145, "static_dielectric_constant": 16.552, "refractive_index": 3.051, "tauc_gap_ev": 1.138, "bulk_modulus_gpa": 18.578, "shear_modulus_gpa": 7.458, "electronic_dielectric_constant": 8.651, "hse06_gap_between_levels_at_gamma_ev": 1.289, "failures": [], "structure_from_the_learned_potential": {"cubic_cell_side_angstrom": 13.937, "positions_angstrom": {"Ge": [[11.975, 6.178, 11.572], [2.013, 12.464, 4.639], [0.286, 0.325, 1.075], [3.915, 1.025, 9.224], [10.441, 5.491, 0.561], [7.196, 2.832, 3.97], [13.387, 7.112, 8.354], [7.067, 11.45, 5.037], [5.837, 2.739, 1.198], [4.264, 13.059, 7.543], [7.097, 5.528, 7.115], [3.468, 6.724, 7.288], [0.066, 9.424, 5.476], [5.259, 7.749, 0.104], [6.332, 3.241, 6.272], [10.093, 13.586, 8.663], [0.572, 6.199, 11.732], [10.345, 4.615, 4.092], [8.09, 8.911, 2.728], [2.752, 4.877, 0.767], [3.109, 11.841, 1.173], [7.453, 1.832, 9.528], [11.325, 3.406, 7.343], [0.724, 11.528, 11.959], [7.066, 8.266, 11.648], [9.019, 9.562, 8.486], [11.066, 13.434, 0.226], [5.41, 3.443, 12.048], [13.04, 0.388, 6.987], [6.652, 7.192, 9.343], [3.151, 9.228, 6.421], [12.583, 12.739, 11.503], [6.837, 11.284, 10.089], [12.9, 9.238, 0.012], [2.049, 8.128, 12.425], [12.725, 3.821, 3.784], [8.692, 12.229, 2.327], [2.506, 9.354, 2.534], [3.009, 4.204, 7.19], [2.811, 12.585, 11.254], [10.698, 10.569, 4.795], [0.633, 3.571, 6.946], [12.996, 4.928, 0.881], [10.297, 4.173, 9.59], [4.042, 5.227, 3.905]], "Se": [[8.527, 9.347, 5.244], [4.677, 8.031, 2.367], [1.044, 9.884, 7.553], [13.361, 5.562, 6.414], [5.281, 9.628, 12.569], [1.996, 13.709, 6.639], [3.742, 11.447, 9.4], [4.061, 2.966, 5.371], [8.796, 9.859, 11.088], [8.378, 12.032, 8.02], [12.202, 13.388, 2.271], [1.992, 0.773, 10.646], [1.812, 7.963, 4.624], [3.792, 2.571, 0.025], [6.488, 9.463, 8.306], [7.429, 3.065, 13.481], [10.895, 6.578, 9.431], [0.103, 2.196, 4.999], [12.395, 2.712, 1.674], [5.37, 6.627, 5.573], [11.176, 3.924, 11.791], [11.052, 11.474, 12.802], [4.103, 3.396, 9.116], [6.636, 11.077, 2.408], [7.555, 7.167, 13.747], [5.739, 0.947, 10.944], [13.888, 11.372, 4.13], [7.813, 4.168, 9.812], [13.688, 9.41, 11.476], [10.322, 6.577, 2.781], [0.961, 5.52, 9.499], [6.039, 1.059, 2.834], [4.348, 6.685, 9.541], [12.182, 12.537, 9.114], [4.219, 12.866, 13.135], [13.443, 2.27, 8.632], [0.815, 4.193, 13.155], [2.361, 13.857, 2.692], [10.873, 7.612, 13.14], [0.685, 11.69, 0.377], [8.849, 13.148, 4.454], [1.039, 7.815, 0.751], [9.466, 5.233, 6.233], [12.267, 0.899, 12.605], [6.193, 4.709, 2.646], [8.77, 13.85, 0.584], [11.92, 8.423, 5.398], [9.369, 2.684, 3.1], [9.401, 0.875, 10.546], [3.974, 6.086, 12.895], [6.975, 1.17, 7.289], [10.491, 1.04, 6.783], [3.828, 11.016, 4.617], [10.208, 10.329, 2.173], [0.175, 5.526, 2.936]]}}, "structure_relaxed_by_dft": {"cubic_cell_side_angstrom": 14.051, "positions_angstrom": {"Ge": [[12.102, 6.224, 11.59], [1.983, 12.801, 4.759], [0.2, 0.344, 1.154], [3.911, 1.051, 9.356], [10.636, 5.509, 0.535], [7.212, 2.772, 3.983], [13.549, 7.122, 8.362], [7.03, 11.194, 5.079], [5.872, 2.756, 1.158], [4.226, 13.133, 7.751], [7.096, 5.544, 7.05], [3.476, 6.812, 7.22], [0.191, 9.602, 5.456], [5.368, 7.791, 0.058], [6.339, 3.229, 6.278], [10.208, 13.721, 8.78], [0.572, 6.295, 11.747], [10.381, 4.618, 4.102], [8.272, 8.79, 2.798], [2.798, 5.042, 0.681], [3.136, 12.175, 1.37], [7.473, 1.904, 9.564], [11.417, 3.335, 7.4], [0.685, 11.747, 12.236], [7.098, 8.34, 11.669], [9.108, 9.725, 8.57], [11.066, 13.473, 0.357], [5.514, 3.478, 12.098], [13.211, 0.388, 6.967], [6.826, 7.268, 9.327], [3.352, 9.444, 6.3], [12.585, 12.81, 11.72], [6.939, 11.443, 10.172], [12.988, 9.337, 0.053], [2.102, 8.202, 12.496], [12.765, 3.79, 3.801], [8.653, 12.196, 2.431], [2.571, 9.323, 2.226], [3.047, 4.23, 7.191], [2.774, 12.757, 11.461], [10.76, 10.575, 4.923], [0.642, 3.586, 7.038], [13.181, 4.97, 0.892], [10.364, 4.181, 9.625], [4.05, 5.16, 3.902]], "Se": [[8.694, 9.172, 5.318], [4.705, 7.941, 2.314], [1.223, 9.978, 7.521], [13.467, 5.556, 6.443], [5.325, 9.699, 12.709], [2.023, 14.019, 6.806], [3.676, 11.551, 9.636], [4.069, 2.938, 5.35], [8.851, 9.995, 11.172], [8.463, 12.204, 8.136], [12.231, 13.527, 2.381], [2.021, 0.856, 10.832], [1.944, 8.217, 4.465], [3.847, 2.674, 14.013], [6.592, 9.633, 8.374], [7.492, 3.073, 13.577], [11.02, 6.601, 9.455], [0.05, 2.186, 5.085], [12.48, 2.737, 1.642], [5.42, 6.61, 5.505], [11.35, 3.968, 11.814], [11.155, 11.466, 13.088], [4.118, 3.424, 9.16], [6.671, 10.911, 2.441], [7.652, 7.222, 13.785], [5.802, 0.975, 11.02], [14.006, 11.631, 4.256], [7.866, 4.228, 9.939], [13.862, 9.578, 11.699], [10.482, 6.587, 2.753], [1.01, 5.533, 9.543], [6.062, 1.033, 2.756], [4.466, 6.773, 9.459], [12.233, 12.568, 9.338], [4.204, 12.981, 13.331], [13.503, 2.256, 8.687], [0.858, 4.294, 13.186], [2.131, 0.243, 2.855], [11.064, 7.659, 13.261], [0.733, 11.76, 0.565], [8.63, 13.09, 4.59], [1.122, 7.753, 0.751], [9.486, 5.317, 6.184], [12.114, 0.846, 12.774], [6.257, 4.678, 2.656], [8.758, 13.829, 0.692], [12.172, 8.524, 5.304], [9.409, 2.652, 3.131], [9.464, 1.006, 10.575], [4.055, 6.177, 12.892], [7.006, 1.189, 7.335], [10.559, 1.0, 6.832], [3.869, 11.454, 4.704], [10.273, 10.389, 2.275], [0.218, 5.448, 3.013]]}}, "run_times": ["melt and quench on a learned NEP in LAMMPS, and an anneal on PET-MAD-S 1.6, 6 runs (100 atoms): 1,079 to 1,331 s each on 4 vCPUs (AMD EPYC).", "r²SCAN+rVV10 relaxation in VASP, 6 runs (100 atoms): 503 to 669 s each on 16 vCPUs (AMD EPYC, Intel Xeon).", "r²SCAN response to a field in VASP, 4 runs (100 atoms): 1,358 to 2,165 s each on 16 vCPUs (AMD EPYC, Intel Xeon).", "r²SCAN+rVV10 force constants in VASP, 4 runs (100 atoms): 426 to 824 s each on 16 vCPUs (AMD EPYC, Intel Xeon).", "r²SCAN+rVV10 elastic constants in VASP, 6 runs (100 atoms): 595 to 1,109 s each on 16 vCPUs (AMD EPYC).", "HSE06 levels in VASP, 4 runs (100 atoms): 145 to 193 s each on 16 vCPUs (AMD EPYC).", "r²SCAN optical spectrum in VASP, 4 runs (100 atoms): 332 to 570 s each on 16 vCPUs (AMD EPYC)."]}